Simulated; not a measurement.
{"series": "The size of P on a site in metals", "what_changes": "the host", "about": "These values are gathered from the members' own records, and the series may have further members that aren't given here. A pair of members is compared in the methods that have both. The methods disagree on it if two put it in opposite orders, each by more than any stated margin, and it's otherwise too close to tell if one is within that margin. Signs are counted likewise. A percentage is null where the mean size is within the margin. Agreement between methods doesn't show that they're right.", "quantities": [{"quantity": "the relaxation volume, in Å³", "methods_and_checks": ["Plane-wave PAW DFT, from supercells' stresses, with each method on its own lattice. On about 4×4×4 k-points the main method (PBEsol, or RPBE in Fe, Co and Ni) missed 63 measured volumes of solutes and vacancies in elemental metals by just over 25% of their mean size on average, with every clear sign right, which narrowly fails a mark that was set beforehand. It was worst in iron and for both vacancies that were checked, whose contractions came out about twice the measured ones. No compound was checked. The series' departures from straight lines depend on the k-mesh, and are unsure."], "members": [{"member": "bcc Fe", "RPBE": 0.8, "PBEsol": -1.2}, {"member": "bcc Mo", "PBEsol": -4.5, "r²SCAN": -4.6, "RPBE": -4.5}, {"member": "bcc Nb", "PBEsol": -7.0, "r²SCAN": -7.2, "RPBE": -7.3}, {"member": "bcc Ta", "PBEsol": -5.6, "r²SCAN": -5.8, "RPBE": -5.9}, {"member": "bcc W", "PBEsol": -3.8, "r²SCAN": -3.8, "RPBE": -3.6}, {"member": "fcc Ag", "note": "In this host even 6×6×6 k-points leave a solute's relaxation volume somewhat uncertain."}, {"member": "fcc Al", "PBEsol": -2.6, "r²SCAN": -2.1, "RPBE": -2.3}, {"member": "fcc Au", "PBEsol": 0.1, "r²SCAN": 1.3, "RPBE": 1.0}, {"member": "fcc Co", "RPBE": -1.5, "PBEsol": -1.5}, {"member": "fcc Cu", "PBEsol": 1.0, "r²SCAN": 1.3, "RPBE": 0.8}, {"member": "fcc Ir", "PBEsol": -0.5, "r²SCAN": 0.0, "RPBE": 0.1}, {"member": "fcc Ni", "RPBE": -1.2, "PBEsol": -0.9}, {"member": "fcc Pt", "PBEsol": 0.2, "RPBE": 1.0}, {"member": "fcc Rh", "PBEsol": -1.7, "r²SCAN": -1.7, "RPBE": -1.9}, {"member": "hcp Co"}, {"member": "hcp Ru", "RPBE": -1.5}, {"member": "hcp Ti", "PBEsol": -9.5, "r²SCAN": -9.9, "RPBE": -10.1}]}]}